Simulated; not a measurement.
{"formula": "HgCd3Se4", "space_group": "P-43m", "property": "band gap's change with temperature", "method": {"name": "the non-adiabatic theory of Allen, Heine and Cardona, with r²SCAN's electrons and harmonic phonons from displaced atoms in a supercell, and a learned potential's thermal expansion", "program": "VASP 6.6.1, with our DFT code for the Born charges, the electronic permittivity and the expansion's effect on the gap; UPET 0.3.1 for the learned potentials; phonopy 4.13.0 to test the phonons; and our own scripts for the force constants, the longest polar waves, Fröhlich's estimate and the expansion", "known_error": "In our tests on tetrahedral group IV, III–V and II–VI semiconductors, 12 slopes near 300 K were typically 12% off measurement, mostly too gentle, and 15 zero-point shifts 40% off (most against the values in Miglio et al., arXiv:2011.12765), mostly too large in size, but other crystals may err far more: in LiH the method missed nearly all of the gap's measured fall from 0 to 300 K."}, "notes": ["Each shift, and each change of the cell, is from the static crystal, whose atoms are at rest. A band edge's shift is positive upward in energy. The edges' wave vectors are the ground state's, and a real or warm crystal may order its valleys otherwise. Excitons, spin–orbit coupling and the phonons' anharmonicity are left out.", "The thermal expansion is by the quasi-harmonic approximation to first order, in the learned potential PET-OMAD, on a structure that the potential relaxed and DFT didn't. Its strains are put on the cell that is given, and DFT gives their effect on the gap.", "Such potentials' expansions are typically 10 to 20% off measurement, and sometimes far more.", "The phonons were calculated in one supercell, of 64 atoms and with one wave vector for its electrons, and interpolated to a mesh of 16×16×16, with a correction for longer polar waves.", "A broadening of the levels by 20 meV leaves the polar phonons' part of the slope unsure by about 20%, and usually too steep.", "The interpolation has the atoms' dipoles but not their quadrupoles, which overstates the piezoelectric coupling to sound, and can steepen the gap's fall by a few hundredths of a meV/K.", "With Hg, spin–orbit coupling can change an edge and its shift.", "The vibrations are calculated without rVV10, in the cell that was relaxed with it.", "The real gap of some compounds of Hg widens with warming. If this is such a crystal, even the slope's sign may be wrong. After our tests, and with our DFT code, this method gave PbTe +0.03 meV/K in all and −0.08 at a fixed lattice, against a measured +0.3 to +0.5 (quoted in arXiv:1809.02643).", "Fröhlich's binding, αħω, is what the field of the polar phonons alone would give a carrier at its band edge, and is only for comparison. Its mass is the square of the mean of √m over directions and over the edge's bands, a polar phonon's energy from the edge.", "The gap at 300 K is the ground state's gap without spin–orbit coupling plus the shift, so it has that gap's error.", "The remaining notes are on the crystal's structure and ground state.", "Without spin–orbit coupling, a narrow gap in r²SCAN+rVV10 of a compound of Sb, Te, Hg or Tl can be too wide as well as too narrow.", "With spin–orbit coupling a gap in r²SCAN+rVV10 is usually too narrow, so it needn't be nearer the real one than the gap without."], "caution": "Some of these results are doubtful; see the notes after them.", "values": {"slope_at_300_K_meV_per_K": -0.1, "zero_point_shift_meV": -44, "shift_at_300_K_meV": -59, "change_from_0_to_300_K_meV": -15, "band_gap_at_300_K_in_r²SCAN+rVV10_eV": 0.5, "by_vibrations_at_a_fixed_lattice": {"slope_at_300_K_meV_per_K": -0.09, "zero_point_shift_meV": -38, "shift_at_300_K_meV": -53}, "by_thermal_expansion": {"slope_at_300_K_meV_per_K": -0.01, "zero_point_shift_meV": -6, "shift_at_300_K_meV": -6}, "valence_edge_at_a_fixed_lattice": {"at": "Γ", "slope_at_300_K_meV_per_K": 0.11, "zero_point_shift_meV": 26, "shift_at_300_K_meV": 47}, "conduction_edge_at_a_fixed_lattice": {"at": "Γ", "slope_at_300_K_meV_per_K": 0.02, "zero_point_shift_meV": -12, "shift_at_300_K_meV": -6}, "frohlich_coupling": {"hole": 1.2, "electron": 0.38}, "frohlich_binding_meV": {"hole": 21, "electron": 7}, "frohlich_mass_m_e": {"hole": 0.6, "electron": 0.059}, "mean_electronic_permittivity": 7.8, "mean_static_permittivity": 13.1, "mean_polar_phonon_meV": 18, "mean_phonon_meV": 15, "rms_displacement_along_one_axis_pm": {"Se": {"0 K": 4.6, "300 K": 13.1}, "Cd": {"0 K": 4.8, "300 K": 15.0}, "Hg": {"0 K": 4.8, "300 K": 18.2}}, "volume_change_in_a_learned_potential_percent": {"0 K": 0.31, "300 K": 0.29}}, "structure": {"cell": {"a": 6.112}, "sites": [["Hg", "1a", 0, 0, 0], ["Cd", "3c", 0, 0.5, 0.5], ["Se", "4e", 0.2516, 0.2516, 0.2516]], "relaxed_in": "r²SCAN+rVV10", "starting_structure": "a calculated one from the Alexandria database"}, "ground_state": {"method": "r²SCAN+rVV10", "program": "our DFT code", "energy_above_hull_meV_per_atom": 9, "band_gap_eV": 0.56, "band_gap_with_spin_orbit_eV": 0.45, "magnetic_order": "none"}, "notes_on_the_results": {"notes": ["A second learned potential, PET-MAD, gives its own expansion, likewise of a structure that it relaxed, which moves the gap by −6 meV at 0 K and −6 meV at 300 K, with a slope of −0.013 meV/K.", "Halving that mesh moves the shifts at 0 and 300 K by 14 and 6 meV, and the slope by 0.03 meV/K.", "Hg moves so far that anharmonicity, which is left out, probably matters at 300 K.", "In VASP's runs for the vibrations, the gap between the wave vectors of the ground state's edges is 0.59 eV before any shift."]}, "run_times": {"this_property": ["Our DFT code, r²SCAN single point (8 atoms, 256 k-points): 10 s on 4 vCPUs (AMD EPYC).", "Our DFT code, r²SCAN DFPT permittivity and Born charges with their ground state (8 atoms, 256 k-points, further k-points of its own for the field's response): 45 s on 16 vCPUs (Intel Xeon).", "The learned potential PET-OMAD, relaxation, and quasi-harmonic phonons in supercells (8-atom unit cell): 67 s on 4 vCPUs (AMD EPYC).", "Our DFT code, r²SCAN+rVV10 single point, 7 runs (8 atoms, 256 k-points): 13 to 16 s each on 4 vCPUs (AMD EPYC), summing to 1.7 min.", "Our DFT code, r²SCAN+rVV10 single point with band energies, 7 runs (8 atoms, 5×5×5 k-mesh, bands at 26 k-points): 13 to 19 s each on 4 vCPUs (AMD EPYC), summing to 1.9 min.", "The learned potential PET-MAD, relaxation, and quasi-harmonic phonons in supercells (8-atom unit cell): 79 s on 4 vCPUs (AMD EPYC)."]}}